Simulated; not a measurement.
{"formula": "MgCo6Ge6", "space_group": "Immm", "property": "Bader charges", "method": {"name": "r²SCAN, with Bader's analysis of the density", "program": "our DFT code", "known_error": "In our tests on over 100 crystals, our DFT code's and VASP's mean charges of an element differed by 0.01 e in the median, and by about 0.3 e at most, in perchlorates, where our DFT code's match a calculation with all the electrons."}, "notes": ["Sites are numbered by element in the order of the structure's list, and are given only where an element's atoms differ by 0.05 e or more.", "A Bader charge is not an oxidation state: in a salt it's usually smaller, and in an alloy it also counts how the atoms share the space.", "Our own script averages the atoms' charges, and gives any maximum of the density on a bond between two like atoms of a non-metal or metalloid to those atoms.", "Electrons between the atoms, as in an electride, count as an atom's unless the density has a maximum there.", "The remaining notes are on the crystal's structure and ground state.", "r²SCAN puts the magnetic metals Cr, Fe and Co too low in energy beside many of their compounds, so one that has been made can seem unstable, most of all where that element is among its competing phases."], "values": {"mean_charges_e": {"Mg": 1.66, "Co": -0.19, "Ge": -0.09}, "charges_of_unlike_sites_e": {"Ge1": -0.16, "Ge2": 0.03, "Ge3": -0.15}, "mean_basin_volumes_Å3": {"Mg": 5.5, "Co": 11.5, "Ge": 15.3}}, "structure": {"cell": {"a": 5.024, "b": 7.615, "c": 8.691}, "sites": [["Mg", "2a", 0, 0, 0], ["Co", "4h", 0, 0.2472, 0.5], ["Co", "8k", 0.25, 0.25, 0.25], ["Ge", "4g", 0, 0.3375, 0], ["Ge", "4i", 0, 0, 0.3331], ["Ge", "4j", 0.5, 0, 0.1661]], "relaxed_in": "r²SCAN", "starting_structure": "a calculated one from the Alexandria database"}, "ground_state": {"method": "r²SCAN", "program": "our DFT code", "energy_above_hull_meV_per_atom": 52, "magnetic_order": "none"}, "run_times": {"this_property": ["Our DFT code, r²SCAN single point with Bader charges (13 atoms, 576 k-points): 13 s on 16 vCPUs (AMD EPYC)."]}}